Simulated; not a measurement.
{"formula": "Ba2BS6", "space_group": "P2_1/c", "property": "band gap under pressure", "method": {"name": "r²SCAN+rVV10, from cells of slightly less and more volume with the shape and atoms relaxed, at 0 K", "program": "dft", "known_error": "In our tests of r²SCAN on nine mostly stiff crystals without moments, the gap's dE/d ln V was on average 1.0 eV from the measured one and its dE/dP 7 meV per GPa, though a soft crystal's error per GPa can be many times that."}, "notes": ["The remaining notes are on the crystal's structure and ground state.", "The gap in r²SCAN+rVV10 is typically 20 to 30% too narrow, by our tests."], "structure": {"cell": {"a": 9.151, "b": 13.025, "c": 16.758, "beta": 115.18}, "sites": [["Ba", "4e", 0.0018, 0.2134, 0.2229], ["Ba", "4e", 0.1779, 0.0285, 0.6255], ["Ba", "4e", 0.3285, 0.5272, 0.6587], ["Ba", "4e", 0.4644, 0.2504, 0.5105], ["B", "4e", 0.2151, 0.0163, 0.4182], ["B", "4e", 0.4016, 0.2489, 0.7422], ["S", "4e", 0.0405, 0.5576, 0.7135], ["S", "4e", 0.0971, 0.0991, 0.9157], ["S", "4e", 0.1064, 0.1303, 0.4251], ["S", "4e", 0.1913, 0.6102, 0.9521], ["S", "4e", 0.2159, 0.64, 0.4791], ["S", "4e", 0.2564, 0.2172, 0.1326], ["S", "4e", 0.2929, 0.0023, 0.9592], ["S", "4e", 0.344, 0.62, 0.2975], ["S", "4e", 0.3499, 0.1621, 0.8101], ["S", "4e", 0.359, 0.0553, 0.3741], ["S", "4e", 0.3875, 0.7085, 0.2057], ["S", "4e", 0.4793, 0.5718, 0.8591]], "relaxed_in": "r²SCAN+rVV10", "starting_structure": "a measured one from the Crystallography Open Database"}, "values": {"gap_slope_with_pressure_meV_per_GPa": -42.7, "gap_slope_with_log_volume_eV": 1.36, "least_direct_gap_slope_with_log_volume_eV": 1.16, "hydrostatic_bulk_modulus_GPa": 31.7}, "ground_state": {"method": "r²SCAN+rVV10", "program": "dft", "energy_above_hull_meV_per_atom": 6, "band_gap_eV": 2.46, "magnetic_order": "none"}, "notes_on_the_results": {"notes": ["With 2% less and more volume (steps of 0.02 in ln V), and the shape and atoms relaxed, the pressure changes by +0.66 and −0.61 GPa, which is a bulk modulus of 31.7 GPa. Each 1% of volume changes a by 0.37%, b by 0.30% and c by 0.31%, and the angles too.", "The r²SCAN+rVV10 gap changes by −28 meV when squeezed and by +26 meV when stretched, so dE/d ln V is 1.36 eV and dE/dP is −42.7 meV per GPa.", "The least direct gap changes by −24 meV when squeezed and by +23 meV when stretched, so its dE/d ln V is 1.16 eV and its dE/dP is −36.6 meV per GPa."]}, "run_times": {"this_property": ["r²SCAN+rVV10 relaxation in a fixed cell, 7 runs (72 atoms, 24 k-points): from 55 s (3 steps) to 5.9 min (9 steps) on 16 vCPUs, summing to 17 min.", "r²SCAN+rVV10 single point with band energies, 3 runs (72 atoms, 6 k-points, bands at 24 k-points): 32 to 37 s each on 16 vCPUs (AMD EPYC), summing to 1.8 min.", "Together these used 5.1 vCPU-hours."]}}